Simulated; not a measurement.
{"formula": "AgPb2Br5", "space_group": "C2/c", "property": "refractive index and optical absorption", "method": {"name": "r²SCAN with spin–orbit coupling, by independent particles, with the shift that would give HSE06's gap without the coupling, and without excitons, local fields or phonons", "program": "dft", "known_error": "In our tests it missed 15 measured gaps of compounds of Tl, Pb or Bi by 0.4 eV on average, mostly too low, and eight refractive indices were 4% too high."}, "notes": ["Each transition is smeared by 0.1 eV, which limits how well an onset is placed.", "In our tests on five halides of Tl or Pb, HSE06's gap with the coupling was 0.4 to 1.0 eV narrower than the measured one.", "The remaining notes are on the crystal's structure and ground state.", "r²SCAN+rVV10 puts Cu's and Ag's filled d levels too high, so such a compound's gap is typically 1 to 2 eV too narrow, and can close.", "With spin–orbit coupling a gap in r²SCAN+rVV10 is usually too narrow, so it needn't be nearer the real one than the gap without."], "values": {"refractive_index_at_long_wavelengths": 2.38, "electronic_permittivity": 5.68, "refractive_index_at_589_nm": 2.56, "refractive_index_at_589_nm_by_polarisation": {"along b": 2.5, "at 36° from a": 2.55, "at 30° from c": 2.63}, "birefringence_at_long_wavelengths": 0.085, "birefringence_at_589_nm": 0.121, "abbe_number": null, "onset_of_direct_absorption_at_1_per_μm_eV": 2.6, "onset_above_band_gap_eV": 0.2, "onset_of_direct_absorption_at_10_per_μm_eV": 3.49, "direct_absorption_at_589_nm_per_μm": 0, "efficiency_of_an_ideal_solar_cell_0.5_μm_thick_by_direct_absorption_percent": 10.1}, "structure": {"cell": {"a": 16.569, "b": 7.035, "c": 7.978, "beta": 96.23}, "sites": [["Ag", "4c", 0.25, 0.25, 0], ["Pb", "8f", 0.1041, 0.231, 0.566], ["Br", "4e", 0, 0.0761, 0.25], ["Br", "8f", 0.0873, 0.3811, 0.9235], ["Br", "8f", 0.2212, 0.0876, 0.3176]], "relaxed_in": "r²SCAN+rVV10", "starting_structure": "a measured one from the Crystallography Open Database"}, "ground_state": {"method": "r²SCAN+rVV10", "program": "dft", "energy_above_hull_meV_per_atom": 0, "magnetic_order": "none"}, "notes_on_the_results": {"notes": ["Every transition is moved up by 0.67 eV, which without the coupling would make the least direct gap 3.01 eV, as in HSE06. The coupling narrows r²SCAN's least direct gap by 0.58 eV, to 1.76 eV, which the shift makes 2.43 eV. It narrows r²SCAN's band gap by 0.61 eV, and the same change turns the 3.01 eV in HSE06 into 2.40 eV.", "Some polarisation reaches 1 per μm at 2.55 eV, and at 2.84 eV all of them do, a spread of 0.29 eV. The first polarisation lies at 12° from c and the last at 39° from a, 68° apart.", "Up to 9 eV, the mean ε₂, smoothed, has a peak of 6.8 at 6.0 eV.", "The mean index rises by 0.1936 from 656 to 486 nm, for an Abbe number of 8.1, which doesn't count, since the crystal absorbs at or near those wavelengths.", "Sunlight (AM1.5G) offers 7.5 mA/cm² above the band gap of 2.40 eV, of which a film 500 nm thick on a mirror, with no reflection at its front, absorbs 5.2. With only the radiative loss of a perfect absorber with that gap, a film's efficiency would be 10.1%.", "Without the coupling, by the same functional and shift, absorption would reach 1 per μm at 3.34 eV, which is 0.33 eV above its band gap of 3.01 eV; the spread between polarisations would be 0.27 eV; the index at 589 nm would be 2.43; the Abbe number would be 14.4; a film's efficiency would be 2.2%."]}, "run_times": {"this_property": ["r²SCAN single point (16 atoms, 30 k-points): 13 s on 4 vCPUs (AMD EPYC).", "r²SCAN single point (16 atoms, 100 k-points): 11 s on 16 vCPUs (AMD EPYC).", "r²SCAN single point with band energies, 2 runs (16 atoms, 30 k-points): 6 s (bands at 29 k-points) and 12 s (bands at 64 k-points) on 16 vCPUs (AMD EPYC).", "r²SCAN single point with band energies (16 atoms, 30 k-points, bands at 15 k-points): 24 s on 4 vCPUs (AMD EPYC).", "HSE06 single point with band energies (16 atoms, 30 k-points, bands at 7 k-points): 27 s on 32 vCPUs (AMD EPYC).", "r²SCAN+SOC single point with band energies (16 atoms, 30 k-points, with a search for the band edges over many further k-points): 22 s on 16 vCPUs (AMD EPYC).", "r²SCAN+SOC single point with independent-particle optics (16 atoms, 75 k-points, 600-point k-mesh for the optics, 164 empty bands): 32 min on 32 vCPUs (AMD EPYC).", "r²SCAN single point with independent-particle optics (16 atoms, 75 k-points, 600-point k-mesh for the optics, 82 empty bands): 3.0 min on 16 vCPUs (AMD EPYC).", "r²SCAN single point with independent-particle optics (16 atoms, 48 k-points, 82 empty bands): 17 min on 4 vCPUs (AMD EPYC).", "Together these used 20 vCPU-hours."]}}